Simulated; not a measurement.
{"formula": "SeO2", "space_group": "P4_2/mbc", "property": "Raman spectrum", "method": {"name": "harmonic modes at Γ, from force constants by displacements in r²SCAN+rVV10, and Born charges and Raman tensors by perturbation theory in r²SCAN, with Placzek's formula for a powder's areas at 532 nm and 300 K, off resonance", "program": "The DFT code, with our own scripts for the modes, their symmetries and their areas", "known_error": "In our tests on 40 insulators, half of 110 measured Raman lines were met within 1.4%, and nine in ten within 7%; the line of largest area was the one that is measured strongest in 8 of 10 crystals (whose spectra we took from memory), and no efficiency was set against a measured one."}, "notes": ["Strongest means of largest area. Widths aren't calculated, and a narrow line may stand taller.", "The remaining notes are on the crystal's structure and ground state.", "The gap in r²SCAN+rVV10 is typically 20 to 30% too narrow, by our tests."], "structure": {"cell": {"a": 8.283, "c": 5.065}, "sites": [["Se", "8h", 0.1352, 0.207, 0], ["O", "8g", 0.3622, 0.8622, 0.25], ["O", "8h", 0.0586, 0.8278, 0]], "relaxed_in": "r²SCAN+rVV10", "starting_structure": "a calculated one from the Materials Project"}, "values": {"lines_allowed_by_symmetry": 23, "strongest_line_cm-1": 874, "strongest_line_percent_of_area": 28, "strongest_line_efficiency_1e-9_per_cm_per_sr": 890, "total_efficiency_1e-9_per_cm_per_sr": 3200, "lines": [{"frequency_cm-1": 49, "symmetry": "Eg", "area_percent_of_strongest": null, "kinetic_energy_and_motion": "Se 75%, O 25%"}, {"frequency_cm-1": 52, "symmetry": "B1g", "area_percent_of_strongest": 1, "kinetic_energy_and_motion": "Se 70%, O 30%"}, {"frequency_cm-1": 62, "symmetry": "A1g", "area_percent_of_strongest": 1, "kinetic_energy_and_motion": "Se 76%, O 24%"}, {"frequency_cm-1": 118, "symmetry": "Eg", "area_percent_of_strongest": 2, "kinetic_energy_and_motion": "O 99%"}, {"frequency_cm-1": 120, "symmetry": "B2g", "area_percent_of_strongest": 3, "kinetic_energy_and_motion": "Se 75%, O 25%"}, {"frequency_cm-1": 135, "symmetry": "B1g", "area_percent_of_strongest": 15, "kinetic_energy_and_motion": "Se 59%, O 41%"}, {"frequency_cm-1": 194, "symmetry": "Eg", "area_percent_of_strongest": 32, "kinetic_energy_and_motion": "Se 76%, O 24%"}, {"frequency_cm-1": 209, "symmetry": "A1g", "area_percent_of_strongest": 11, "kinetic_energy_and_motion": "Se 64%, O 36%"}, {"frequency_cm-1": 212, "symmetry": "B2g", "area_percent_of_strongest": "<1", "kinetic_energy_and_motion": "Se 69%, O 31%"}, {"frequency_cm-1": 248, "symmetry": "Eg", "area_percent_of_strongest": 59, "kinetic_energy_and_motion": "O 97%"}, {"frequency_cm-1": 280, "symmetry": "B1g", "area_percent_of_strongest": 5, "kinetic_energy_and_motion": "O 67%, Se 33%"}, {"frequency_cm-1": 291, "symmetry": "A1g", "area_percent_of_strongest": 3, "kinetic_energy_and_motion": "O 80%, Se 20%"}, {"frequency_cm-1": 291, "symmetry": "Eg", "area_percent_of_strongest": 10, "kinetic_energy_and_motion": "O 83%, Se 17%"}, {"frequency_cm-1": 294, "symmetry": "B2g", "area_percent_of_strongest": 1, "kinetic_energy_and_motion": "O 84%, Se 16%"}, {"frequency_cm-1": 357, "symmetry": "B1g", "area_percent_of_strongest": 4, "kinetic_energy_and_motion": "O 84%, Se 16%"}, {"frequency_cm-1": 500, "symmetry": "Eg", "area_percent_of_strongest": 2, "kinetic_energy_and_motion": "O 96%; stretches Se–O"}, {"frequency_cm-1": 521, "symmetry": "Eg", "area_percent_of_strongest": 6, "kinetic_energy_and_motion": "O 77%, Se 23%; stretches Se–O"}, {"frequency_cm-1": 603, "symmetry": "A1g", "area_percent_of_strongest": 73, "kinetic_energy_and_motion": "O 76%, Se 24%; stretches Se–O"}, {"frequency_cm-1": 621, "symmetry": "B2g", "area_percent_of_strongest": "<1", "kinetic_energy_and_motion": "O 75%, Se 25%; stretches Se–O"}, {"frequency_cm-1": 690, "symmetry": "B1g", "area_percent_of_strongest": 14, "kinetic_energy_and_motion": "O 92%; stretches Se–O"}, {"frequency_cm-1": 874, "symmetry": "A1g", "area_percent_of_strongest": 100, "kinetic_energy_and_motion": "O 84%, Se 16%; stretches Se–O"}, {"frequency_cm-1": 901, "symmetry": "B1g", "area_percent_of_strongest": 11, "kinetic_energy_and_motion": "O 87%; stretches Se–O"}, {"frequency_cm-1": 937, "symmetry": "B2g", "area_percent_of_strongest": 2, "kinetic_energy_and_motion": "O 85%, Se 15%; stretches Se–O"}], "optical_modes_by_where_symmetry_allows_them": {"Raman": "5A1g + 6B1g + 5B2g + 7Eg", "infrared": "3A2u + 10Eu", "neither Raman nor infrared": "3A1u + 6A2g + 4B1u + 3B2u"}, "mean_electronic_permittivity": 3.92}, "ground_state": {"method": "r²SCAN+rVV10", "program": "dft", "energy_above_hull_meV_per_atom": 0, "magnetic_order": "none"}, "notes_on_the_results": {"notes": ["Its lines under 50 cm⁻¹ aren't counted among the strongest, in the shares or in the efficiencies. They lie close to the laser's own line, and their areas go nearly as the inverse square of an unsure frequency. As calculated, and in percent of the strongest line above 50 cm⁻¹, the area is 10 at 49 cm⁻¹.", "A separate calculation of its harmonic spectrum, by frozen waves, found no imaginary mode at its own wavevectors.", "The remaining notes are on the crystal's structure and ground state.", "The crystal's relaxation began in space group Pbam with 24 atoms in the primitive cell, and ended within 0.03 Å of the higher symmetry of space group P4_2/mbc."]}, "run_times": {"this_property": ["r²SCAN+rVV10 finite-difference Γ-point phonons with their ground state (24 atoms, 24 k-points): 68 s on 16 vCPUs (AMD EPYC).", "r²SCAN DFPT permittivity and Born charges with their ground state (24 atoms, 24 k-points, further k-points of its own for the field's response): 21 s on 16 vCPUs (AMD EPYC).", "r²SCAN DFPT Raman tensors and χ⁽²⁾ with their ground state (24 atoms, 12 k-points, 96-point k-mesh for the density and further k-points of its own for the field's response): 72 s on 16 vCPUs (AMD EPYC).", "Together these used 43 vCPU-minutes."]}}